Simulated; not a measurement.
{"material": "amorphous Ge₂₅Sb₂₅Se₂₈Te₂₂", "family": "selector and phase-change alloys", "design": {"base": "Sb", "second": "Ge", "second_percent": 25, "third": "Se", "third_percent": 28, "fourth": "Te", "fourth_percent": 22}, "nominal_atomic_percent": {"Ge": 25.0, "Sb": 25.0, "Se": 28.0, "Te": 22.0}, "method": "One cell of this glass, which learned potentials quenched from the melt and DFT then relaxed. One cell's values scatter about the glass's. The melts were cooled under a load, which was chosen to bring six trial glasses near their measured densities. So fast a quench leaves more disorder than a real glass has, and the composition may really crystallise or unmix. VASP then calculated the cells in r²SCAN+rVV10 at one k-point, without spin. A cell counts as relaxed if no force is over 0.15 eV/Å. A learned potential proposes how the ions follow a strain or a field, and directions in which it slides are pinned. That can leave one cell's modulus a fifth too high. The moduli are Voigt's averages, an upper bound. Neighbours are counted within 0.4 Å of the sum of their covalent radii but not across four-membered rings, and their means are over the atoms. The mean bond length averages each kind of bond's median. The formation energy is from the elements' crystals and molecules, whose runs had their own cutoff and k-meshes, with no correction. The electrons' responses are plain r²SCAN's. The spectrum is of independent electrons on a finer mesh, with the empty bands raised by HSE06's shift. Tauc's line is fitted where α is 100,000 to 400,000 per cm. The index is at 1550 nm, from that spectrum alone. The index leaves out the defects' absorption, below the Tauc gap or under 0.25 eV in r²SCAN. A nearly gapless cell's index can be a fifth from the others'.", "check_against_measurements": {"summary": "Against measurements on chalcogenide films and glasses, this method's mean error, and its root-mean-square error in a change, were: density 3% low and 4% (32 cases, and 1 with no value); Young's modulus 14% low and 20% (32 cases); index 7% high and 11% (18 cases); dielectric constant κ 4% high and 24% (8 cases, and 2 with no value); Tauc gap 22% low and 29% (27 cases). Over amorphous materials of all sorts, they were 1% high and 2% for 50 bond lengths, and 1% high and 13% for 53 coordination numbers. Between like materials the Tauc gap did no better than predicting no change. There were too few cases to judge dielectric constant κ. No formation energy or thermal conductivity was compared.", "properties": {"density": {"bar": "met", "least_change_taken_as_resolved": "10%"}, "Young's modulus": {"bar": "missed, with an error in a change of 20%, against a bar of 13% and 44% for predicting no change", "least_change_taken_as_resolved": "22%"}, "refractive index": {"bar": "missed, with an error in a change of 11%, against a bar of 3.5% and 22% for predicting no change", "least_change_taken_as_resolved": "13%"}, "mean bond length": {"bar": "missed, with an error in a change of 2.7% among films, against a bar of 2% and 22% for predicting no change", "least_change_taken_as_resolved": "4%"}, "mean coordination number": {"bar": "missed, with an error in a change of 13% (15% among films), against a bar of 10% and 69% for predicting no change", "least_change_taken_as_resolved": "17%"}}, "failed": {"Tauc gap, between like materials": "an error in a change of 29%, against a bar of 9% and 24% for predicting no change"}}, "atoms_in_the_cell": {"Ge": 24, "Sb": 24, "Se": 27, "Te": 21}, "density_g_per_cm3": 5.329, "youngs_modulus_gpa": 25.345, "mean_coordination": 2.771, "mean_bond_length_angstrom": 2.662, "formation_energy_ev_per_atom": -0.062, "bulk_modulus_gpa": 18.583, "shear_modulus_gpa": 9.957, "failures": [], "structure_from_the_learned_potential": {"cubic_cell_side_angstrom": 14.296, "positions_angstrom": {"Ge": [[12.028, 9.366, 9.926], [2.24, 1.588, 10.09], [6.073, 11.308, 11.71], [9.101, 0.998, 6.212], [11.881, 8.22, 12.209], [1.551, 7.605, 5.321], [11.898, 4.644, 6.977], [12.876, 1.045, 13.691], [9.427, 7.635, 0.295], [0.927, 8.75, 7.393], [2.406, 6.64, 9.886], [2.67, 9.047, 3.687], [4.582, 0.571, 1.185], [1.558, 4.389, 8.129], [11.238, 11.59, 3.408], [11.417, 0.498, 1.292], [6.721, 1.11, 4.845], [4.362, 0.239, 12.923], [0.052, 10.901, 6.497], [13.487, 0.787, 7.6], [8.638, 9.206, 10.99], [12.564, 2.27, 9.592], [11.127, 12.467, 5.821], [8.115, 8.734, 6.633]], "Sb": [[0.746, 1.559, 3.366], [9.239, 13.493, 0.424], [6.176, 7.436, 2.79], [12.947, 12.861, 10.711], [7.957, 13.051, 9.057], [5.94, 1.958, 8.621], [1.015, 2.285, 13.88], [1.627, 11.497, 3.329], [11.965, 4.375, 0.596], [2.494, 7.832, 1.337], [13.216, 8.226, 1.348], [5.781, 4.942, 13.189], [6.466, 11.511, 3.783], [5.05, 8.796, 0.514], [5.319, 7.503, 11.927], [8.202, 5.031, 7.722], [3.277, 2.455, 4.471], [4.929, 7.637, 7.338], [9.19, 3.565, 13.631], [7.231, 2.89, 2.813], [7.425, 1.439, 0.344], [2.364, 12.777, 12.479], [8.178, 9.508, 2.51], [12.225, 7.205, 6.343]], "Se": [[4.379, 0.159, 4.546], [7.053, 6.515, 5.89], [3.939, 2.226, 11.617], [11.649, 0.557, 5.919], [1.769, 13.573, 10.02], [9.938, 6.791, 12.328], [6.137, 3.098, 6.272], [8.79, 12.521, 6.551], [2.785, 8.976, 8.84], [12.804, 13.34, 2.535], [5.66, 13.779, 7.976], [10.94, 6.313, 1.925], [13.688, 10.313, 4.221], [7.672, 5.536, 0.622], [3.839, 10.675, 12.146], [14.045, 6.389, 4.446], [11.574, 4.462, 9.332], [2.948, 2.232, 7.916], [13.801, 7.208, 8.49], [1.889, 0.33, 1.205], [7.618, 10.163, 13.115], [12.333, 11.468, 7.629], [13.398, 13.075, 13.246], [6.465, 13.657, 11.993], [4.888, 9.084, 4.564], [2.778, 7.059, 12.268], [0.4, 3.083, 10.579]], "Te": [[8.915, 1.608, 8.825], [0.523, 4.012, 1.848], [10.387, 11.44, 10.956], [1.943, 12.575, 6.15], [4.458, 3.264, 1.942], [11.13, 1.605, 11.806], [13.76, 6.66, 13.317], [11.416, 9.902, 14.246], [9.78, 3.936, 5.648], [9.755, 7.43, 8.38], [0.072, 10.469, 10.695], [4.936, 11.577, 1.427], [14.008, 3.173, 6.316], [5.043, 5.731, 9.491], [10.858, 2.641, 2.631], [9.897, 8.887, 4.622], [8.812, 13.248, 3.183], [7.669, 4.025, 11.304], [6.574, 10.354, 9.315], [1.069, 10.11, 0.539], [3.237, 5.738, 5.993]]}}, "structure_relaxed_by_dft": {"cubic_cell_side_angstrom": 14.347, "positions_angstrom": {"Ge": [[11.995, 9.42, 9.931], [2.168, 1.6, 10.229], [6.045, 11.349, 11.65], [9.095, 1.364, 6.143], [11.801, 8.31, 12.237], [1.534, 7.677, 5.316], [11.919, 4.658, 6.999], [12.975, 1.064, 13.654], [9.386, 7.58, 0.356], [0.997, 8.725, 7.481], [2.807, 6.412, 9.852], [2.702, 9.059, 3.621], [4.63, 0.588, 1.651], [1.53, 4.579, 8.227], [11.398, 11.61, 3.37], [11.508, 0.51, 1.236], [6.518, 0.789, 4.945], [4.588, 0.115, 13.123], [0.17, 10.92, 6.63], [13.399, 0.815, 7.604], [8.619, 9.315, 11.012], [12.525, 2.284, 9.624], [11.149, 12.44, 5.832], [8.112, 8.712, 6.353]], "Sb": [[0.585, 1.835, 3.18], [9.215, 13.582, 0.463], [6.26, 7.576, 2.723], [13.105, 12.948, 10.768], [7.956, 12.975, 8.921], [5.874, 1.854, 8.703], [1.026, 2.507, 13.837], [1.723, 11.573, 3.417], [12.067, 4.461, 0.491], [2.467, 7.815, 1.281], [13.202, 8.392, 1.351], [5.872, 4.885, 13.396], [6.676, 11.759, 3.878], [4.972, 8.908, 0.508], [5.429, 7.503, 12.356], [8.175, 5.098, 7.72], [3.139, 2.624, 4.525], [5.039, 7.553, 7.233], [9.264, 3.477, 13.767], [7.247, 2.777, 3.06], [7.384, 1.494, 0.464], [2.463, 12.824, 12.596], [8.185, 9.729, 2.382], [12.317, 7.24, 6.426]], "Se": [[4.021, 0.223, 4.199], [7.002, 6.358, 5.741], [3.692, 2.13, 11.992], [11.535, 0.546, 5.925], [1.763, 13.601, 10.144], [9.882, 6.829, 12.414], [6.076, 2.89, 6.289], [8.886, 12.008, 6.596], [2.887, 8.787, 8.937], [12.898, 13.433, 2.555], [5.622, 13.742, 7.923], [10.977, 6.308, 1.92], [13.872, 10.358, 4.344], [7.849, 5.362, 0.733], [3.792, 10.717, 12.05], [14.04, 6.425, 4.502], [11.507, 4.463, 9.34], [2.963, 2.29, 8.121], [13.924, 7.095, 8.526], [1.817, 0.562, 1.153], [7.581, 10.267, 13.109], [12.505, 11.658, 7.667], [13.497, 13.09, 13.295], [6.537, 13.671, 11.791], [4.96, 9.114, 4.472], [2.926, 6.715, 12.25], [0.289, 3.093, 10.664]], "Te": [[8.908, 1.532, 8.802], [0.548, 4.312, 1.802], [10.462, 11.463, 10.932], [2.155, 12.473, 6.255], [4.59, 3.698, 2.362], [11.143, 1.496, 11.789], [13.746, 6.828, 13.381], [11.348, 10.005, 14.259], [9.826, 4.035, 5.586], [9.653, 7.529, 8.294], [0.054, 10.481, 10.633], [5.106, 12.192, 1.545], [13.955, 3.18, 6.3], [5.368, 5.652, 9.351], [11.004, 2.687, 2.573], [9.965, 8.833, 4.405], [9.044, 13.358, 3.253], [7.66, 3.802, 11.465], [6.551, 10.303, 9.287], [1.038, 10.179, 0.56], [3.142, 5.737, 6.05]]}}, "run_times": ["melt and quench on a learned NEP in LAMMPS, and an anneal on PET-MAD-S 1.6, 6 runs (96 to 104 atoms): 905 to 1,396 s each on 4 vCPUs (AMD EPYC).", "r²SCAN+rVV10 relaxation in VASP, 6 runs (96 to 104 atoms): 670 to 2,242 s each on 16 vCPUs (AMD EPYC).", "r²SCAN response to a field in VASP, with no result: 6,214 s on 16 vCPUs (AMD EPYC).", "r²SCAN+rVV10 elastic constants in VASP, 6 runs (96 to 104 atoms): 800 to 2,424 s each on 16 vCPUs (AMD EPYC).", "HSE06 levels in VASP, 4 runs (96 to 104 atoms): 202 to 351 s each on 16 vCPUs (AMD EPYC).", "r²SCAN optical spectrum in VASP, 4 runs (96 to 104 atoms): 440 to 820 s each on 16 vCPUs (AMD EPYC, Intel Xeon).", "r²SCAN response to a field in VASP, 3 runs (96 to 104 atoms): 3,232 to 4,228 s each on 16 vCPUs (AMD EPYC, Intel Xeon).", "r²SCAN+rVV10 force constants in VASP, 3 runs (96 to 104 atoms): 713 to 943 s each on 16 vCPUs (AMD EPYC, Intel Xeon)."]}